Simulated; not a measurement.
{"formula": "CoRh2Al8", "space_group": "Immm", "property": "electric field gradients and quadrupole couplings", "method": {"name": "r²SCAN", "program": "dft", "known_error": "In our tests on 74 crystals, 83 quadrupole couplings of various elements lay typically 10% from the measured ones, and within 25% four times in five, though small ones can be far off."}, "notes": ["The gradients are for atoms at rest. Vzz is the tensor's principal value of largest size. A coupling is the size of eQVzz/h, for the isotope's tabulated quadrupole moment Q (Stone, IAEA, INDC(NDS)-0833, 2021). A site's number counts its element's sites in the structure's order.", "The remaining notes are on the crystal's structure and ground state.", "r²SCAN puts the magnetic metals Cr, Fe and Co too low in energy beside many of their compounds, so one that has been made can seem unstable, most of all where that element is among its competing phases."], "caution": "Some of these results are doubtful; see the notes after them.", "values": {"sites": {"Co": {"Vzz_1e21_V_per_m2": -1.98, "asymmetry": 0.08, "isotope": "59Co", "quadrupole_coupling_size_MHz": 20.2, "highest_NQR_line_MHz": 4.32}, "Rh": {"Vzz_1e21_V_per_m2": -3.97, "asymmetry": 0.57}, "Al1": {"Vzz_1e21_V_per_m2": -2.78, "asymmetry": 0.33, "Vzz_axis": "along c", "isotope": "27Al", "quadrupole_coupling_size_MHz": 9.87, "highest_NQR_line_MHz": 2.9}, "Al2": {"Vzz_1e21_V_per_m2": 3.34, "asymmetry": 0.38, "Vzz_axis": "along b", "isotope": "27Al", "quadrupole_coupling_size_MHz": 11.8, "highest_NQR_line_MHz": 3.46}, "Al3": {"Vzz_1e21_V_per_m2": 1.22, "asymmetry": 0.04, "Vzz_axis": "along c", "isotope": "27Al", "quadrupole_coupling_size_MHz": 4.31, "highest_NQR_line_MHz": 1.29}}}, "structure": {"cell": {"a": 3.947, "b": 7.107, "c": 11.318}, "sites": [["Co", "2a", 0, 0, 0], ["Rh", "4i", 0, 0, 0.3088], ["Al", "4h", 0, 0.1934, 0.5], ["Al", "4j", 0.5, 0, 0.1422], ["Al", "8l", 0, 0.2732, 0.1588]], "relaxed_in": "r²SCAN", "starting_structure": "a calculated one from the Alexandria database"}, "ground_state": {"method": "r²SCAN", "program": "dft", "energy_above_hull_meV_per_atom": 103, "magnetic_order": "none"}, "notes_on_the_results": {"notes": ["By Löwdin's projections, Al1's p orbital along the axis of Vzz holds 0.82 electrons, and the two across it 0.72 each on average; Al2's p orbital along the axis of Vzz holds 0.56 electrons, and the two across it 0.77 each on average; Al3's p orbital along the axis of Vzz holds 0.69 electrons, and the two across it 0.75 each on average. These counts move charge from anions to cations, so they compare only between sites with like neighbours, and to about 0.03 electron. In our tests such counts followed large changes of a gradient, but not always those of about 10%.", "At Co and Rh, a coarser mesh of k-points may change the gradient by up to a quarter, or by 0.04 × 10²¹ V/m² where it is small."]}, "run_times": {"this_property": ["r²SCAN single point with electric field gradients (11 atoms, 1,152 k-points): 6 s on 16 vCPUs (AMD EPYC).", "r²SCAN single point with electric field gradients (11 atoms, 540 k-points): 28 s on 4 vCPUs (Intel Xeon).", "r²SCAN single point (11 atoms, 540 k-points): 28 s on 4 vCPUs (Intel Xeon).", "Together these used 5.3 vCPU-minutes."]}}